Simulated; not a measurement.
{"formula": "In2Ti6Si2O(PO4)12", "space_group": "R-3", "property": "effective masses", "method": {"name": "r²SCAN without spin–orbit coupling or phonons, as the bare bands' conductivity masses, averaged over each edge's carriers at 300 K", "program": "The DFT code and BoltzTraP2 26.3.1", "known_error": "Our tests don't cover masses that fail their checks, or that are from a gap under 0.1 eV."}, "notes": ["Carrier masses, by BoltzTraP2 on the DFT code's bands in r²SCAN without spin–orbit coupling, whose gap is 3.20 eV. They are averaged over the carriers in all of a band edge's valleys at 300 K, with one relaxation time. Below, k is in the reciprocal axes of the conventional cell. The figures in these notes are only a guide, and aren't given as values.", "Values are capped at 50 mₑ. A heavier mass is only rough, and the interpolation's noise can make it far too light.", "The remaining notes are on the crystal's structure and ground state.", "In a wide-gap oxide of Ti, V, Nb, Ta, Mo or W, the gap in r²SCAN is typically 0 to 15% below the measured edge of absorption, by our tests."], "caution": "Some of these results are doubtful; see the notes after them.", "values": {"electron_mass_mₑ": null, "hole_mass_mₑ": null}, "structure": {"cell": {"a": 8.499, "c": 44.765}, "sites": [["In", "6c", 0, 0, 0.3271], ["Ti", "6c", 0, 0, 0.1563], ["Ti", "6c", 0, 0, 0.2563], ["Ti", "6c", 0, 0, 0.4305], ["Si", "6c", 0, 0, 0.0357], ["P", "18f", 0.0013, 0.2859, 0.7928], ["P", "18f", 0.0008, 0.295, 0.6226], ["O", "3a", 0, 0, 0], ["O", "18f", 0.0005, 0.187, 0.4531], ["O", "18f", 0.0038, 0.1881, 0.5962], ["O", "18f", 0.0167, 0.184, 0.951], ["O", "18f", 0.0316, 0.2016, 0.7637], ["O", "18f", 0.0387, 0.1909, 0.2903], ["O", "18f", 0.0399, 0.2371, 0.6524], ["O", "18f", 0.0578, 0.8479, 0.8675], ["O", "18f", 0.061, 0.8531, 0.1823]], "relaxed_in": "r²SCAN", "starting_structure": "a calculated one from the Materials Project"}, "ground_state": {"method": "r²SCAN", "program": "dft", "energy_above_hull_meV_per_atom": 0, "magnetic_order": "none"}, "notes_on_the_results": {"notes": ["Electrons, whose edge lies at the zone-boundary point k = (0, 0.5, 1): 180 mₑ in the ab plane and 120 along c, with a harmonic mean of 150. Their band comes within 0.02 eV of that edge at Γ, where the gap counts as direct. Their density-of-states mass, with all bands and valleys, is 22.9 mₑ. At the edge's own wavevector, the next band lies 0.02 eV higher. Among the states within 0.1 eV of the edge, that vertical distance falls to zero.", "Holes, whose edge lies at the zone-boundary point k = (0, 0, 1.5): 21.9 mₑ in the ab plane and over 500 along c, with a harmonic mean of 32.1. Their band comes within 0.02 eV of that edge at Γ, where the gap counts as direct. Their density-of-states mass, with all bands and valleys, is 14.4 mₑ. At the edge's own wavevector, the next band lies 0.07 eV lower. Among the states within 0.1 eV of the edge, that vertical distance falls to zero.", "These masses aren't settled, since they fail our usual checks: the electrons' interpolated slopes are too far from the calculated ones."]}, "run_times": {"this_property": ["r²SCAN single point with band energies, 8 runs (71 atoms, 16 k-points): from 15 s (bands at 12 k-points) to 2.9 min (bands at 320 k-points) on 16 vCPUs, summing to 8.8 min.", "BoltzTraP2, band interpolation and Boltzmann transport (71 atoms, 21 bands, 55 irreducible k-points): 4 s on 4 vCPUs (Intel Xeon).", "Together these used 2.3 vCPU-hours."]}}